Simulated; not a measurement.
{"formula": "ZrFeIr4Zn2", "space_group": "P4/mmm", "property": "Bader charges", "method": {"name": "r²SCAN, with Bader's analysis of the density", "program": "our DFT code", "known_error": "In our tests on over 100 crystals, our DFT code's and VASP's mean charges of an element differed by 0.01 e in the median, and by about 0.3 e at most, in perchlorates, where our DFT code's match a calculation with all the electrons."}, "notes": ["Sites are numbered by element in the order of the structure's list, and are given only where an element's atoms differ by 0.05 e or more.", "A Bader charge is not an oxidation state: in a salt it's usually smaller, and in an alloy it also counts how the atoms share the space.", "Our own script averages the atoms' charges, and gives any maximum of the density on a bond between two like atoms of a non-metal or metalloid to those atoms.", "Electrons between the atoms, as in an electride, count as an atom's unless the density has a maximum there.", "The values leave out spin–orbit coupling.", "The remaining notes are on the crystal's structure and ground state.", "r²SCAN puts the magnetic metals Cr, Fe and Co too low in energy beside many of their compounds, so one that has been made can seem unstable, most of all where that element is among its competing phases.", "r²SCAN can give a metal moments that are too large, or that the real one lacks, and can choose the wrong order."], "values": {"mean_charges_e": {"Zr": 1.81, "Fe": 0.87, "Ir": -0.93, "Zn": 0.51}, "charges_of_unlike_sites_e": {"Zn1": 0.57, "Zn2": 0.46}, "mean_basin_volumes_Å3": {"Zr": 11.2, "Fe": 9.5, "Ir": 18.8, "Zn": 10.2}}, "structure": {"cell": {"a": 4.324, "c": 6.217}, "sites": [["Zr", "1a", 0, 0, 0], ["Fe", "1d", 0.5, 0.5, 0.5], ["Ir", "4i", 0, 0.5, 0.2659], ["Zn", "1b", 0, 0, 0.5], ["Zn", "1c", 0.5, 0.5, 0]], "relaxed_in": "r²SCAN", "starting_structure": "a calculated one from the Open Quantum Materials Database"}, "ground_state": {"method": "r²SCAN", "program": "our DFT code", "energy_above_hull_meV_per_atom": 33, "magnetic_order": "ferromagnetic"}, "run_times": {"this_property": ["Our DFT code, r²SCAN single point with Bader charges (8 atoms, 720 k-points, spin-polarised): 60 s on 4 vCPUs (AMD EPYC)."]}}